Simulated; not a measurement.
{"formula": "C8H7N3O4", "space_group": "P-1", "property": "spin–orbit splittings at the band edges", "method": {"name": "r²SCAN with spin–orbit coupling", "program": "dft", "known_error": "In our tests on 11 semiconductors with no atom heavier than tellurium, r²SCAN's split-off energies were typically 5% under the measured ones (in Carrier and Wei, arXiv:cond-mat/0403409), while its gaps are usually too narrow, and its spin splittings have had only one test against measurement (Sakano et al., arXiv:1205.3005)."}, "notes": ["The bands, and so the gap, were made self-consistent with spin–orbit coupling, with no atom moved.", "The crystal has an inversion, which with time reversal keeps every level twofold, so no band's spins are split.", "Coordinates of k are in the reciprocal axes of the conventional cell.", "The remaining notes are on the crystal's structure and ground state.", "In a crystal of molecules, the gap in r²SCAN+rVV10 was typically 35 to 45% narrower than by G₀W₀ in our tests."], "structure": {"cell": {"a": 5.258, "b": 8.013, "c": 9.974, "alpha": 90.3, "beta": 81.85, "gamma": 77.85}, "sites": [["C", "2i", 0.0085, 0.1552, 0.3231], ["C", "2i", 0.0503, 0.6542, 0.3059], ["C", "2i", 0.173, 0.7076, 0.1775], ["C", "2i", 0.2272, 0.237, 0.1187], ["C", "2i", 0.2749, 0.5265, 0.3222], ["C", "2i", 0.4175, 0.5738, 0.1946], ["C", "2i", 0.4348, 0.0213, 0.25], ["C", "2i", 0.4518, 0.123, 0.1372], ["H", "2i", 0.1557, 0.6583, 0.8066], ["H", "2i", 0.2059, 0.8954, 0.5024], ["H", "2i", 0.2121, 0.3554, 0.5381], ["H", "2i", 0.2123, 0.3203, 0.0335], ["H", "2i", 0.3682, 0.7283, 0.5962], ["H", "2i", 0.3698, 0.8888, 0.9345], ["H", "2i", 0.3984, 0.0774, 0.7329], ["O", "2i", 0.1018, 0.8143, 0.0957], ["O", "2i", 0.1817, 0.2912, 0.6252], ["O", "2i", 0.3347, 0.4135, 0.4064], ["O", "2i", 0.3592, 0.4787, 0.8668], ["N", "2i", 0.0087, 0.2504, 0.2101], ["N", "2i", 0.2038, 0.8192, 0.5848], ["N", "2i", 0.2215, 0.0361, 0.3414]], "relaxed_in": "r²SCAN+rVV10", "starting_structure": "a measured one from the Crystallography Open Database"}, "values": {"r²SCAN_gap_without_the_coupling_eV": 2.19, "r²SCAN_gap_with_the_coupling_eV": 2.19, "valence_top_at": "zone-boundary point k = (0, 0, 0.5)", "conduction_bottom_at": "zone-boundary point k = (0.5, 0.5, 0)", "valence_spin_splitting_meV": 0, "valence_spin_splitting_coefficient_α_eV_Å": 0, "conduction_spin_splitting_meV": 0, "conduction_spin_splitting_coefficient_α_eV_Å": 0}, "ground_state": {"method": "r²SCAN+rVV10", "program": "dft", "energy_above_hull_meV_per_atom": 257, "magnetic_order": "none"}, "notes_on_the_results": {"notes": ["Without the coupling, neither edge is a threefold level that lies clear of the other bands, so no split-off energy is given.", "The remaining notes are on the crystal's structure and ground state.", "Its volume ends 6% smaller than in the measured structure from which it began. The calculation leaves out thermal and zero-point expansion."]}, "run_times": {"this_property": ["r²SCAN single point, 2 runs (44 atoms): 5 s (24 k-points) and 15 s (105 k-points) on 16 vCPUs (AMD EPYC).", "r²SCAN single point with band energies, 2 runs (44 atoms, 24 k-points): 13 s (bands at 108 k-points) and 14 s (bands at 68 k-points) on 16 vCPUs (AMD EPYC).", "r²SCAN+SOC single point with band energies (44 atoms, 24 k-points, with a search for the band edges over many further k-points): 17 s on 16 vCPUs (AMD EPYC).", "Together these used 17 vCPU-minutes."]}}